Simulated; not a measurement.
{"material": "amorphous Si₃₇Al₃₃La₃₀ oxide", "nominal_atomic_percent": {"Al": 12.29, "La": 11.17, "O": 62.76, "Si": 13.78}, "how_its_cells_were_made": "The learned potential PET-MAD-S 1.6 cooled 6 melts of about 102 atoms (starting temperature 4200 to 4400 K) at 92 to 97 K/ps, with its pressure corrected to DFT's, to 45% of their starting temperature, and then to 300 K in a few ps. VASP, in r²SCAN+rVV10 without spin, then relaxed each glass's atoms and volume at 0 K. Springs kept the hot anions from pairing. So fast a quench leaves more disorder than a real glass has, and the composition may really crystallise or unmix.", "cell": "Number 4 of 6. One cell's values scatter about the glass's.", "atoms_in_the_cell": {"Al": 12, "La": 12, "O": 64, "Si": 14}, "structure": {"method": "A learned potential's quench, last relaxed in r²SCAN+rVV10 by our DFT code.", "cubic_cell_side_angstrom": 11.072, "positions_angstrom": {"Al": [[8.26, 9.62, 4.49], [9.93, 1.86, 10.07], [10.98, 3.28, 7.41], [10.17, 2.11, 2.04], [8.81, 7.92, 9.8], [10.94, 9.78, 10.84], [10.51, 8.16, 2.22], [3.1, 7.38, 5.58], [6.96, 0.63, 6.43], [9.58, 5.54, 8.6], [5.5, 9.54, 3.06], [4.97, 3.32, 5.67]], "La": [[5.51, 6.22, 8.42], [7.34, 3.1, 7.96], [6.46, 6.24, 4.56], [7.68, 4.21, 0.59], [10.13, 10.7, 7.73], [3.57, 8.69, 0.24], [6.46, 1.92, 3.39], [1.93, 1.37, 10.23], [10.92, 7.42, 5.47], [7.98, 10.76, 0.86], [2.5, 1.2, 5.88], [1.4, 6.67, 8.8]], "O": [[10.94, 2.13, 0.42], [6.51, 2.29, 5.83], [3.35, 3.65, 6.33], [1.61, 10.78, 8.15], [10.56, 5.19, 10.11], [1.1, 8.13, 2.87], [7.14, 7.14, 6.73], [2.96, 8.43, 8.77], [5.64, 8.59, 1.55], [1.78, 6.74, 6.46], [8.11, 8.96, 8.56], [2.3, 8.83, 4.98], [4.6, 1.76, 10.31], [10.94, 1.96, 8.59], [10.74, 5.11, 4.34], [0.21, 2.89, 3.12], [1.58, 10.2, 10.96], [7.62, 0.13, 4.84], [3.59, 5.31, 2.05], [8.38, 0.98, 7.41], [9.84, 4.83, 1.72], [2.72, 6.52, 10.94], [6.22, 11.02, 2.38], [6.45, 10.91, 10.29], [6.85, 6.21, 1.54], [4.96, 4.2, 4.04], [3.51, 9.35, 2.58], [6.41, 9.75, 6.78], [5.85, 4.09, 9.85], [1.35, 10.7, 3.43], [8.12, 4.77, 3.75], [8.46, 2.72, 9.99], [3.46, 5.18, 8.5], [10.85, 7.04, 0.87], [10.0, 0.64, 2.96], [5.53, 7.34, 10.47], [4.59, 7.87, 6.39], [8.4, 2.26, 1.8], [1.18, 4.36, 7.95], [10.36, 6.73, 7.59], [5.76, 1.04, 7.96], [5.68, 3.13, 1.22], [4.86, 9.99, 4.66], [4.26, 1.79, 4.82], [2.18, 4.31, 4.05], [2.75, 2.36, 8.33], [3.81, 10.29, 6.96], [9.99, 9.41, 3.89], [1.22, 4.73, 0.99], [8.2, 6.25, 9.41], [9.46, 4.13, 7.58], [10.5, 8.54, 9.66], [6.97, 8.6, 3.87], [5.87, 4.69, 6.58], [9.55, 7.01, 3.28], [8.86, 9.02, 6.09], [3.94, 10.66, 9.49], [3.83, 6.42, 4.34], [11.07, 0.11, 5.54], [7.9, 8.3, 0.2], [3.37, 3.82, 11.02], [10.08, 9.53, 1.25], [0.54, 3.0, 5.76], [9.9, 0.07, 10.16]], "Si": [[4.92, 9.44, 6.12], [7.64, 8.61, 7.09], [2.76, 3.9, 7.81], [10.91, 5.48, 0.6], [0.67, 3.78, 4.33], [9.5, 5.39, 3.25], [2.97, 9.97, 8.34], [2.75, 5.15, 0.7], [6.53, 7.53, 0.68], [10.86, 10.85, 3.98], [4.91, 3.25, 10.89], [5.33, 0.54, 9.44], [2.14, 9.25, 3.41], [3.58, 4.98, 3.63]]}}, "density": {"method": "The volume that VASP's r²SCAN+rVV10 gave after the learned potential's quench.", "known_error": "It was 4% from the measured density (root mean square) in 45 oxide glasses and dense films.", "g_per_cm3": 4.17}, "thermal_conductivity": {"method": "Calculated by the harmonic theory of Allen and Feldman, in r²SCAN+rVV10 without spin, by our plane-wave PAW DFT code. That relaxed the cell's atoms again at its volume, to 0.003 eV/Å, and found its force constants by perturbation theory, at 500 eV and Γ. They were interpolated to 4×4×4 wavevectors, with the long-ranged forces of the Born charges. A mode's diffusivity sums its couplings to the others by the heat flux, and we gave that sum's delta function a Gaussian's standard deviation of 1.3 meV, which is four spacings of the lower half of the modes. The modes have Bose–Einstein statistics, and the structure is frozen at every temperature. Anharmonicity, the long free paths of sound waves, any electrons' heat and a film's interfaces are left out.", "known_error": "It usually reads low, and it failed its check on films. For about 55 bulk oxide glasses at room temperature, it gave a median 0.8 of the measured value, and 0.65 to 1.1 for eight in ten. About a quarter of those were measured as diffusivities, which we multiplied by our own heat capacities. For 19 oxide and nitride films the median was 0.8 too, but that range was 0.5 to 1.6, and it predicted the changes between one laboratory's films no better than assuming none. In–Zn and In–Ga–Zn oxides read 0.45 to 0.75, and no oxide of Hf or Zr could be checked. Other temperatures are nearly unchecked, and the cold values can be much lower still, as Si₃N₄'s was at 100 K.", "at_300_k_w_per_m_k": 0.765, "along_x_y_and_z_at_300_k_w_per_m_k": [0.75, 0.689, 0.857], "by_temperature_w_per_m_k": {"100 K": 0.376, "150 K": 0.526, "200 K": 0.634, "250 K": 0.71, "300 K": 0.765, "400 K": 0.837, "500 K": 0.878, "600 K": 0.904}}, "dielectric_response": {"method": "Perturbation theory in r²SCAN+rVV10 by our DFT code, on a shifted 2×2×2 mesh, with the ions' part from the harmonic modes at Γ. One soft mode can dominate that part in a cell.", "known_error": "These weren't themselves checked against measurements. In 356 oxide cells both constants were a median 2% above those of a method in VASP, whose static constant erred by about 25% against measured oxides. That one was 1.6 to 1.8 times too high for five of nine films with much La or Zr, and only 0.4 to 0.6 of the four highest measured constants, those of Nb₂O₅, SrTa₂O₆, LaLuO₃ and a bismuth borate.", "electronic_dielectric_constant": 3.11, "static_dielectric_constant": 12.7, "mean_born_charges_e": {"Al": 2.75, "La": 3.98, "O": -1.97, "Si": 3.24}}, "run_times": ["r²SCAN+rVV10 relaxation, perturbation theory with a field and Allen–Feldman sums in our DFT code (102 atoms): 471 s on 16 vCPUs (AMD EPYC)."]}